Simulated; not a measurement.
{"formula": "NaSn4(PO4)3", "space_group": "R3c", "property": "relaxed structure and formation energy", "method": {"name": "r²SCAN", "program": "dft", "known_error": "On oxides and halides in our tests, it missed measured formation enthalpies by 0.07 eV per atom and volumes by 1% on average. Its competing phases and elements may have used any of our builds. Put on one zero, their energies agreed within 0.13 meV per atom in nine of ten, but about one magnetic run in fifty ended in another state."}, "notes": ["A learned potential took the relaxation's first steps, and DFT finished it. No distortion of lower symmetry was looked for, except any that an order of spins or orbitals brings, so the crystal may be unstable against one.", "The values with spin–orbit coupling rest on a further run, with no atom moved. All the others leave it out.", "The hull is built from a list of measured and predicted phases of these elements, in the same method. Most of those were relaxed by a learned potential and then loosely by DFT, which in a few left the potential's cell as it was.", "A label such as Sn1 counts that element's sites, in the structure's order.", "The formation energy is relative to bcc Na, grey Sn, black P (measured enthalpies usually start from red P or else from white P, which lies higher) and O₂ molecules.", "Our list of phases has no other structure of this formula, so none was compared.", "The gap in r²SCAN is typically 20 to 30% too narrow, by our tests."], "values": {"formation_energy_eV_per_atom": -2.069, "energy_above_hull_meV_per_atom": 0, "cohesive_energy_eV_per_atom": 4.99, "band_gap_eV": 4.19, "gap_is_direct": true, "least_direct_gap_eV": 4.19, "density_g_per_cm3": 3.98, "volume_Å3_per_atom": 16.34, "magnetic_order": "none", "formation_energy_with_spin_orbit_eV_per_atom": -2.064, "band_gap_with_spin_orbit_eV": 4.12, "least_direct_gap_with_spin_orbit_eV": 4.13, "dimensions_of_bonding": 3, "is_polar": true, "nearest_neighbours_Å": {"P–O": 1.54, "Sn–O": 2.1, "Na–O": 2.59}, "neighbours": {"Na": "9 O (3 at 2.59, 3 at 2.64 and 3 at 2.77 Å)", "Sn1 and Sn2": "3 O at 2.10 to 2.13 Å [SnO₃ trigonal pyramid]", "P": "4 O (3 at 1.54 and 1 at 1.55 Å)", "O1, O3 and O4": "1 P at 1.54 to 1.55 Å, 1 Sn at 2.10 to 2.13 Å (P–O–Sn 119 to 129°) and 1 Na at 2.59 to 2.77 Å", "O2": "1 P at 1.54 Å and 1 Sn at 2.11 Å (P–O–Sn 137°)"}, "shortest_distances_of_other_pairs_Å": {"Na–Sn": 3.55, "Sn–Sn": 3.92}, "lowest_mixture_of_other_formulas": [{"formula": "Sn3(PO4)2", "space_group": "P2_1/c", "share_of_atoms": 0.65, "formation_energy_eV_per_atom": -1.993, "structure_is_from": "the Materials Project"}, {"formula": "Na2Sn(PO4)2", "space_group": "P-3", "share_of_atoms": 0.325, "formation_energy_eV_per_atom": -2.317, "structure_is_by_analogy": true}, {"formula": "Sn", "share_of_atoms": 0.025}], "energy_above_that_mixture_meV_per_atom": -20}, "measured": ["Measured at an unlisted temperature: a = 9.593 Å and c = 24.186 Å (Zeitschrift für Kristallographie - New Crystal Structures 219, 205, 2004; COD 8100154). The relaxed volume is 1.7% larger. In the measured cell, the relaxed fractional coordinates put every atom within 0.07 Å of its measured place.", "Measured: density 4.099 g/cm³ (calculated from X-ray cell, X-ray diffraction).", "Measured: volume 16.06 Å³/atom (293 K, diffraction)."], "structure": {"cell": {"a": 9.649, "c": 24.315}, "sites": [["Na", "6a", 0, 0, 0.0028], ["Sn", "6a", 0, 0, 0.1489], ["Sn", "18b", 0.1382, 0.406, 0.4479], ["P", "18b", 0.005, 0.4553, 0.2421], ["O", "18b", 0.0228, 0.4821, 0.6865], ["O", "18b", 0.0453, 0.4371, 0.5662], ["O", "18b", 0.1491, 0.4019, 0.1183], ["O", "18b", 0.1718, 0.4901, 0.2612]], "relaxed_in": "r²SCAN", "before_relaxation": {"source": "a measured one from the Crystallography Open Database", "space_group": "R3c", "cell": {"a": 9.593, "c": 24.186}, "sites": [["Na", "6a", 0, 0, 0], ["Sn", "6a", 0, 0, 0.1483], ["Sn", "18b", 0.1375, 0.4074, 0.4477], ["P", "18b", 0.0059, 0.4551, 0.2421], ["O", "18b", 0.0228, 0.4836, 0.6862], ["O", "18b", 0.0459, 0.4384, 0.5668], ["O", "18b", 0.1452, 0.3967, 0.1183], ["O", "18b", 0.1724, 0.4885, 0.2612]]}}, "notes_on_the_results": {"notes": ["Through its 9 O, Na shares a face with 1 Sn, edges with 3 Sn and 3 P, and corners with 3 P. Through its 3 O, Sn1 shares a face with 1 Na, and corners with 3 P. Through its 3 O, Sn2 shares an edge with 1 Na, and corners with 3 P. Through its 4 O, P shares an edge with 1 Na, and corners with 1 Na and 4 Sn.", "The relaxed crystal is itself among the listed phases, one from the Materials Project, and the Materials Project or the COD lists a sample in its space group.", "No moments survive from a start with parallel spins.", "The band gap is direct, at a point near k = (0, 0.06, 0.11). Here k is in the reciprocal axes of the conventional cell."]}, "run_times": {"relaxation_and_ground_state": ["The learned potential PET-MAD, first guess at the structure, which DFT may not use (40 atoms): 10 s on 4 vCPUs (Intel Xeon).", "r²SCAN single point, 2 runs (40 atoms): 17 s (2×2×2 k-mesh) and 34 s (16 k-points, spin-polarised) on 4 vCPUs.", "r²SCAN single point (40 atoms, 4×4×4 k-mesh): 16 s on 16 vCPUs (AMD EPYC).", "r²SCAN relaxation (40 atoms, 16 k-points, 5 steps): 14 s on 16 vCPUs (AMD EPYC).", "r²SCAN single point with band energies, 2 runs (40 atoms, 16 k-points): 20 s (bands at 15 k-points) and 23 s (bands at 26 k-points) on 16 vCPUs (AMD EPYC).", "r²SCAN single point with band energies (40 atoms, 16 k-points, bands at 4 k-points): 29 s on 4 vCPUs (AMD EPYC).", "r²SCAN+SOC single point with band energies (40 atoms, 2×2×2 k-mesh, bands at 11 k-points): 38 s on 16 vCPUs (AMD EPYC).", "Together these used 36 vCPU-minutes."]}}